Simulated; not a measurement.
{"material": "amorphous SiO₂/largely crystalline HfO₂ with an oxide layer of 75% Sc and 25% Mg", "family": "dipole layers between amorphous silica and largely crystalline hafnia", "design": {"dopant": "Mg", "codopant": "Sc", "share": 75}, "added_cations_1e14_per_cm2": {"Mg": 1.81, "Sc": 5.44}, "method": "Learned potentials made this structure. NEP89 quenched the two films, and PET-MAD relaxed them, and then, with every mass set to 25 u, melted the middle of the stack at 5000 K, held it at 3200 K for 4.5 ps, cooled it to 1400 K in 9 ps and then to 100 K, and relaxed it. r²SCAN at 500 eV (PAW, Γ point, dipole correction) then relaxed it for up to 12 steps, towards 0.12 eV/Å. Atoms tagged 0 stayed where the potentials put them, and those tagged 2 moved as one body. The undoped stacks' and crystalline oxides' values were calculated beforehand in the DFT code, with the same PAW files. A threshold shift is the vacuum step of a blank, which is the same stack with a layer of HfO₂, less this stack's.", "check_against_measurements": "This method missed its check: for six elements, differences between mean shifts were 0.32 V off, where 0.25 was allowed and predicting no change gives 0.44. That supports a large change's direction, and not its size. The other quantities are unchecked. Measured with Sc alone, in other stacks: −0.05 V for a whole film of its oxide, with fixed charge taken out (Adachi et al., ECS Transactions 11(4), 157, 2007).", "limits": "There is no silicon channel, gate metal or fixed charge, and the layer was put at the interface by hand. The potentials have no explicit long-range electrostatics. PET-MAD's energies favour large dipoles more than r²SCAN's do, so it probably exaggerates differences between layers. The slab's free faces can set its gap. The melt's height is fixed by an assumed volume for each oxide, which the added thickness mostly repeats.", "note": "This is one small glass. Its step scatters from glass to glass by 0.6 to 1.2 V, depending on the layer, so only the mean of many is a prediction. A state's shares are as the DFT code divides it among the atoms, and another division would give other shares.", "zero_of_the_shifts": "The blank only adds HfO₂ to HfO₂, which should shift nothing, yet its vacuum step lies 0.26 ± 0.05 V from that of the stack with no layer, for an unknown cause. So the zero of these shifts is unsure by about that much, and those from the blank were mostly more negative than the measured ones. This layer's mean shift is negative from the blank and positive from the stack with no layer, so the calculation doesn't show which way it moves a threshold.", "threshold_shift_of_all_cells_V": {"mean": -0.183, "standard_error": 0.07, "cells": 128, "mean_from_the_stack_with_no_layer": 0.082}, "r2SCAN": {"vacuum_step_hafnia_less_silica_eV": 0.193, "slab_gap_eV": 3.469, "highest_filled_state_shares": {"Si": 0.0, "O": 0.96, "Hf": 0.04, "Sc": 0.0, "Mg": 0.0}, "lowest_empty_state_shares": {"Si": 0.04, "O": 0.29, "Hf": 0.02, "Sc": 0.65, "Mg": 0.0}, "threshold_shift_V": -1.736, "largest_force_left_eV_per_angstrom": 0.11, "dopants": {"Mg": {"effective_coordination_number": 4.49, "oxygen_bond_angstrom": 2.054, "share_of_its_oxygens_on_Si": 0.4, "share_of_its_oxygens_on_Hf": 0.7}, "Sc": {"effective_coordination_number": 4.68, "oxygen_bond_angstrom": 2.059, "share_of_its_oxygens_on_Si": 0.4, "share_of_its_oxygens_on_Hf": 0.68}}, "Si_O_Si_bridges": 42, "oxygens_on_one_Si": 12, "O_O_bonds": 0}, "structure_from_the_learned_potentials": {"cell_angstrom": [10.5, 10.5, 28.0], "elements": "Si O Si Si Si O O O O Si O O Si O O O O O Si O O Si O O Si Si O Si O Si O O O O Si O O Si O Si O O O Si Si O Si Si Si O Si O O O Si O O O O O O O O Si O O O O O Si O O Hf O Hf O O O O O O Hf O O O Hf Hf O Hf O O Hf Hf Hf O O Hf O Hf O O Hf Hf Hf O Hf O O O Hf O O Hf Hf Hf O O O O O O Hf O O Hf O O O O O O O O O O Hf O O Hf Hf O O O O O O Sc Mg O Sc Mg O O O O Sc O Sc O Sc O O Sc", "tags": "0000100111000100000111001101100111011011100001101100001110011011110010002212121222122121222221112111211221222211221221211221112222211111121111111111111111111111111", "positions_angstrom": [[8.664, 9.329, 6.121], [10.185, 8.838, 6.06], [7.684, 6.596, 5.974], [7.259, 2.282, 8.4], [8.374, 7.227, 11.443], [2.057, 10.131, 6.042], [5.978, 1.662, 7.606], [0.372, 5.025, 9.744], [2.171, 6.01, 11.247], [2.747, 2.35, 8.99], [9.453, 3.037, 5.127], [3.985, 9.291, 7.517], [4.941, 5.082, 6.147], [10.003, 10.138, 9.678], [10.035, 4.465, 7.376], [1.264, 8.725, 8.105], [8.048, 9.364, 7.641], [1.68, 3.224, 8.173], [7.469, 8.053, 8.44], [1.12, 0.432, 16.934], [3.474, 7.371, 9.341], [2.734, 0.051, 16.743], [6.226, 5.941, 5.631], [8.746, 0.332, 5.51], [5.172, 4.327, 9.061], [3.676, 6.519, 10.683], [8.416, 2.32, 7.284], [9.067, 0.779, 10.406], [4.14, 3.12, 9.182], [5.539, 1.998, 6.06], [4.389, 0.881, 5.79], [7.227, 6.299, 12.088], [0.474, 7.722, 10.171], [7.782, 1.276, 9.554], [3.386, 0.126, 6.831], [2.141, 2.098, 10.452], [9.732, 6.308, 11.673], [2.026, 5.938, 5.994], [8.512, 0.297, 11.841], [2.086, 10.242, 12.23], [6.686, 3.691, 9.068], [6.88, 1.986, 5.137], [7.811, 8.13, 5.372], [4.512, 8.522, 8.818], [0.859, 4.606, 8.29], [10.0, 2.077, 10.613], [8.035, 9.947, 13.136], [1.22, 8.806, 6.484], [0.864, 2.259, 11.462], [4.792, 5.304, 10.359], [9.922, 4.499, 5.747], [8.8, 5.603, 5.352], [1.813, 5.718, 7.595], [5.887, 7.891, 8.299], [0.568, 6.254, 10.747], [0.838, 3.636, 12.239], [4.394, 7.204, 11.942], [4.932, 5.23, 7.75], [3.539, 5.602, 5.528], [1.938, 9.777, 10.636], [8.432, 8.38, 12.649], [0.9, 5.006, 5.231], [4.899, 9.412, 10.119], [0.821, 9.174, 9.604], [8.013, 7.874, 9.991], [5.991, 5.591, 14.245], [4.967, 3.49, 5.836], [1.839, 7.519, 5.741], [2.564, 8.902, 16.684], [8.409, 1.913, 5.713], [7.998, 6.759, 7.588], [3.024, 1.074, 8.074], [6.342, 5.128, 21.347], [7.454, 3.378, 21.057], [4.118, 2.584, 18.728], [10.175, 10.376, 20.859], [3.592, 0.837, 17.925], [7.784, 1.629, 22.871], [3.629, 0.34, 12.488], [4.975, 1.625, 22.823], [10.174, 3.371, 20.855], [3.678, 10.375, 22.446], [1.06, 5.276, 19.232], [2.206, 10.374, 21.054], [7.455, 10.38, 21.057], [9.742, 5.755, 16.444], [1.09, 1.625, 21.336], [6.686, 5.032, 19.356], [1.092, 8.625, 21.339], [2.534, 8.626, 22.869], [2.533, 1.628, 22.862], [8.93, 3.375, 22.444], [1.092, 5.124, 21.337], [6.164, 4.315, 15.843], [9.197, 7.333, 17.592], [6.527, 6.322, 17.172], [6.343, 8.629, 21.345], [6.7, 0.521, 16.387], [4.777, 7.208, 16.842], [5.535, 2.735, 14.75], [4.926, 10.378, 20.863], [7.722, 6.642, 18.792], [1.733, 7.078, 18.56], [8.929, 10.378, 22.446], [7.786, 5.126, 22.873], [0.306, 3.473, 18.531], [10.228, 1.626, 22.815], [4.976, 5.127, 22.822], [2.204, 6.875, 21.055], [6.34, 1.628, 21.346], [8.742, 10.103, 17.586], [5.406, 3.463, 17.652], [3.678, 6.874, 22.447], [3.676, 3.375, 22.446], [0.014, 0.138, 18.599], [10.173, 6.874, 20.855], [4.976, 8.625, 22.819], [9.572, 7.201, 14.983], [2.533, 5.125, 22.868], [6.928, 8.488, 19.223], [6.292, 1.551, 19.185], [8.932, 6.876, 22.447], [7.786, 8.632, 22.873], [9.302, 1.991, 18.226], [2.356, 4.629, 16.134], [2.518, 3.227, 14.67], [4.925, 6.876, 20.862], [10.228, 5.124, 22.812], [4.925, 3.376, 20.864], [2.205, 3.377, 21.05], [10.228, 8.621, 22.815], [4.312, 8.063, 14.951], [0.942, 8.836, 19.156], [5.308, 9.146, 17.261], [4.103, 3.734, 12.609], [6.653, 10.244, 18.261], [7.635, 3.035, 16.562], [7.454, 6.879, 21.062], [3.953, 2.098, 13.917], [7.684, 6.713, 14.2], [3.577, 0.496, 15.347], [3.619, 6.909, 18.389], [7.052, 8.262, 15.231], [0.364, 3.994, 16.548], [2.132, 5.919, 14.387], [8.71, 10.399, 14.537], [2.352, 4.574, 13.002], [8.844, 8.73, 16.063], [1.314, 6.432, 16.709], [5.564, 9.715, 15.309], [5.478, 5.3, 12.423], [1.067, 0.985, 12.486], [9.031, 4.804, 18.28], [1.092, 1.704, 19.28], [8.167, 5.115, 15.342], [7.462, 3.315, 18.56], [6.365, 9.967, 13.187], [8.486, 1.335, 16.232], [4.228, 5.3, 16.182], [4.856, 9.236, 12.02], [2.57, 3.548, 17.908], [1.926, 8.987, 13.206], [2.317, 7.902, 14.849]]}, "structure_after_r2SCAN": {"cell_angstrom": [10.5, 10.5, 28.0], "elements": "Si O Si Si Si O O O O Si O O Si O O O O O Si O O Si O O Si Si O Si O Si O O O O Si O O Si O Si O O O Si Si O Si Si Si O Si O O O Si O O O O O O O O Si O O O O O Si O O Hf O Hf O O O O O O Hf O O O Hf Hf O Hf O O Hf Hf Hf O O Hf O Hf O O Hf Hf Hf O Hf O O O Hf O O Hf Hf Hf O O O O O O Hf O O Hf O O O O O O O O O O Hf O O Hf Hf O O O O O O Sc Mg O Sc Mg O O O O Sc O Sc O Sc O O Sc", "tags": "0000100111000100000111001101100111011011100001101100001110011011110010002212121222122121222221112111211221222211221221211221112222211111121111111111111111111111111", "positions_angstrom": [[8.664, 9.329, 6.121], [10.185, 8.838, 6.06], [7.684, 6.596, 5.974], [7.259, 2.282, 8.4], [8.385, 7.167, 11.395], [2.057, 10.131, 6.042], [5.978, 1.662, 7.606], [0.369, 4.997, 9.74], [2.188, 5.96, 11.209], [2.742, 2.343, 8.994], [9.453, 3.037, 5.127], [3.985, 9.291, 7.517], [4.941, 5.082, 6.147], [9.978, 10.089, 9.645], [10.035, 4.465, 7.376], [1.264, 8.725, 8.105], [8.048, 9.364, 7.641], [1.68, 3.224, 8.173], [7.469, 8.053, 8.44], [1.21, 0.283, 16.808], [3.479, 7.353, 9.317], [2.822, -0.092, 16.634], [6.226, 5.941, 5.631], [8.746, 0.332, 5.51], [5.17, 4.314, 9.052], [3.68, 6.497, 10.659], [8.416, 2.32, 7.284], [9.056, 0.734, 10.381], [4.136, 3.112, 9.167], [5.539, 1.998, 6.06], [4.389, 0.881, 5.79], [7.237, 6.22, 11.99], [0.463, 7.666, 10.14], [7.773, 1.258, 9.535], [3.386, 0.126, 6.831], [2.135, 2.062, 10.444], [9.744, 6.253, 11.667], [2.026, 5.938, 5.994], [8.497, 0.233, 11.798], [2.082, 10.173, 12.207], [6.688, 3.69, 9.05], [6.88, 1.986, 5.137], [7.811, 8.13, 5.372], [4.512, 8.522, 8.818], [0.859, 4.606, 8.29], [9.997, 2.023, 10.58], [8.06, 9.854, 13.09], [1.22, 8.806, 6.484], [0.848, 2.191, 11.451], [4.795, 5.291, 10.33], [9.922, 4.499, 5.747], [8.8, 5.603, 5.352], [1.813, 5.718, 7.595], [5.887, 7.891, 8.299], [0.581, 6.213, 10.754], [0.822, 3.57, 12.218], [4.4, 7.155, 11.922], [4.932, 5.23, 7.75], [3.539, 5.602, 5.528], [1.924, 9.724, 10.612], [8.46, 8.305, 12.592], [0.9, 5.006, 5.231], [4.896, 9.385, 10.128], [0.798, 9.133, 9.602], [8.034, 7.859, 9.964], [6.092, 5.454, 14.174], [4.967, 3.49, 5.836], [1.839, 7.519, 5.741], [2.657, 8.766, 16.562], [8.409, 1.913, 5.713], [7.998, 6.759, 7.588], [3.024, 1.074, 8.074], [6.485, 4.92, 21.212], [7.596, 3.171, 20.921], [4.251, 2.403, 18.627], [10.318, 10.168, 20.724], [3.703, 0.656, 17.818], [7.927, 1.422, 22.735], [3.624, 0.281, 12.418], [5.118, 1.418, 22.687], [10.317, 3.164, 20.72], [3.82, 10.168, 22.31], [1.211, 5.054, 19.094], [2.348, 10.167, 20.918], [7.598, 10.173, 20.922], [9.853, 5.56, 16.321], [1.233, 1.418, 21.201], [6.822, 4.83, 19.224], [1.235, 8.418, 21.203], [2.676, 8.419, 22.733], [2.675, 1.42, 22.727], [9.072, 3.168, 22.308], [1.234, 4.917, 21.202], [6.295, 4.135, 15.75], [9.328, 7.14, 17.48], [6.659, 6.138, 17.046], [6.485, 8.422, 21.21], [6.788, 0.36, 16.333], [4.909, 7.008, 16.704], [5.652, 2.574, 14.627], [5.069, 10.171, 20.728], [7.86, 6.438, 18.679], [1.849, 6.877, 18.458], [9.072, 10.17, 22.31], [7.929, 4.919, 22.738], [0.439, 3.268, 18.4], [10.37, 1.419, 22.68], [5.119, 4.919, 22.686], [2.347, 6.668, 20.92], [6.482, 1.421, 21.211], [8.834, 9.916, 17.502], [5.523, 3.291, 17.549], [3.821, 6.667, 22.312], [3.818, 3.168, 22.311], [0.128, -0.068, 18.499], [10.315, 6.667, 20.72], [5.118, 8.418, 22.683], [9.678, 7.038, 14.872], [2.676, 4.918, 22.732], [7.056, 8.274, 19.095], [6.418, 1.371, 19.061], [9.074, 6.668, 22.311], [7.928, 8.424, 22.737], [9.424, 1.801, 18.114], [2.477, 4.466, 16.054], [2.618, 3.082, 14.566], [5.067, 6.668, 20.727], [10.37, 4.916, 22.677], [5.067, 3.168, 20.728], [2.348, 3.17, 20.915], [10.37, 8.413, 22.679], [4.404, 7.919, 14.834], [1.077, 8.648, 19.02], [5.41, 8.946, 17.173], [4.176, 3.618, 12.512], [6.753, 10.044, 18.18], [7.762, 2.862, 16.452], [7.597, 6.672, 20.927], [4.053, 1.971, 13.823], [7.783, 6.568, 14.122], [3.668, 0.369, 15.245], [3.726, 6.73, 18.227], [7.152, 8.122, 15.133], [0.487, 3.816, 16.422], [2.254, 5.78, 14.293], [8.786, 10.275, 14.461], [2.419, 4.426, 12.943], [8.945, 8.544, 15.986], [1.433, 6.264, 16.592], [5.644, 9.579, 15.27], [5.504, 5.218, 12.384], [1.041, 0.9, 12.453], [9.164, 4.615, 18.156], [1.218, 1.493, 19.152], [8.282, 4.941, 15.214], [7.603, 3.12, 18.459], [6.396, 9.888, 13.146], [8.597, 1.151, 16.165], [4.354, 5.1, 16.062], [4.849, 9.165, 12.042], [2.705, 3.338, 17.771], [1.967, 8.9, 13.16], [2.399, 7.756, 14.783]]}, "run_times": ["melt and quench of 2 cells with the learned potential PET-MAD, 64 runs (163 atoms): 2,967 to 6,470 s each on 4 vCPUs (AMD EPYC, Intel Xeon).", "r²SCAN relaxation, 128 runs (163 atoms): 99 to 826 s each on 16 vCPUs (AMD EPYC, Intel Xeon).", "HSE06 single point, 4 runs (163 atoms): 669 to 952 s each on 16 vCPUs (Intel Xeon)."]}